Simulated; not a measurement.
{"formula": "Ti3Nb2In", "space_group": "P4/mmm", "property": "magnetocrystalline anisotropy and orbital moments", "method": {"name": "r²SCAN with spin–orbit coupling, in the projected form, by second variation, summed by tetrahedra", "program": "dft", "known_error": "On 20 ferromagnetic metals in our tests, given their measured structures and orders, it had the measured easy direction for 16 and the anisotropy constant within a factor of two for 10, but another order can reverse its sign. r²SCAN has no unique form for spins that can tilt. On 60 random magnets with small cells, in the DFT code but with smearing, older PAW data and coarser k-meshes, the spin–orbit part in its multicollinear form, which we trust less, differed from the projected form's by a median of 21%, and had the other sign for 6. In the projected form, second variation came within 10% of self-consistent runs for 56 of the 58 of those that had both."}, "notes": ["The anisotropy is for 0 K, and includes the dipolar energy. We haven't tested the orbital moments against measurements.", "The remaining notes are on the crystal's structure and ground state.", "r²SCAN can give a metal moments that are too large, or that the real one lacks, and can choose the wrong order."], "structure": {"cell": {"a": 3.345, "c": 9.814}, "sites": [["Ti", "1a", 0, 0, 0], ["Ti", "2g", 0, 0, 0.3175], ["Nb", "2h", 0.5, 0.5, 0.1647], ["In", "1d", 0.5, 0.5, 0.5]], "relaxed_in": "r²SCAN", "starting_structure": "a calculated one from the Alexandria database"}, "values": {"anisotropy_constant_MJ_per_m3": -0.3, "anisotropy_energy_meV_per_magnetic_atom": -0.067, "easy_plane_at_right_angles_to": "c", "direction_is_clear_of_the_k_point_error": true, "orbital_moments_μB": {"spins along c": {"Ti1": -0.032, "Ti2": -0.03}, "spins along a": {"Ti1": -0.034, "Ti2": -0.026}}}, "ground_state": {"method": "r²SCAN", "program": "dft", "energy_above_hull_meV_per_atom": 39, "magnetic_order": "antiferromagnetic"}, "notes_on_the_results": {"notes": ["In the calculated order, spins are opposed in all of the Ti1–Ti2 pairs at 3.12 Å and in all of the Ti1–Ti1 pairs at 3.35 Å. An element's sites are numbered as they come in the structure. The real crystal's pattern can be another.", "Spin–orbit coupling is added to the collinear state by second variation. In r²SCAN the spin moments within atomic spheres are Ti1 ±1.00, Ti2 ±0.84 μB.", "The spins lie in the plane at right angles to c. Along c they cost 0.067 meV per magnetic atom more, so K = −0.295 MJ/m³, to within about 0.015 from the k-points and how they are summed.", "In meV per magnetic atom, the energy along a less that along c is made of −0.072 from spin–orbit coupling in second variation with smearing, +0.004 from removing the smearing and +0.001 from the dipolar fields between the atoms (without a sample's shape). Half the change in each element's spin–orbit energy is Ti −0.001, Nb −0.023, In −0.045. That splits what two elements cause together equally between them, and would add up to the first part if second order were exact.", "Orbital moments are means over a site's atoms, projected on orthogonalised (Löwdin) atomic orbitals, in second variation, and positive where parallel to the atom's spin.", "The dipolar part is summed over the spin density of the run without spin–orbit coupling. It leaves out each atom's field on itself, taking an atom to be all the points that lie nearest to it.", "In its projected form, r²SCAN sees the spin density only along the direction that is being tested, so a tilt of the spins away from that direction has no exchange field.", "The finest k-mesh has 1,728 points. The directions' energies are summed on it by tetrahedra, which have no smearing but converge more slowly with the k-mesh. The density, the spin and orbital moments and the elements' shares have a Gaussian smearing of 0.1 eV. The PAW data and the cutoff, of 396 eV, are the defaults of the DFT code."]}, "run_times": {"this_property": ["r²SCAN single point (12 atoms, 216 k-points, spin-polarised): 63 s on 4 vCPUs (Intel Xeon).", "NumPy and SciPy, dipolar sum over the spin density: 14 s on 4 vCPUs (Intel Xeon).", "r²SCAN single point with force-theorem magnetic anisotropy, continued from the converged state (12 atoms, 216 k-points, 1,728-point k-mesh for the non-self-consistent bands, spin-polarised): 8.6 min on 4 vCPUs (Intel Xeon).", "Together these used 40 vCPU-minutes."]}}